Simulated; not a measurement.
{"formula": "LaTeO4F", "space_group": "C2/m", "property": "relaxed structure and formation energy", "method": {"name": "r²SCAN", "program": "dft", "known_error": "On oxides and halides in our tests, it missed measured formation enthalpies by 0.07 eV per atom and volumes by 1% on average. Its competing phases and elements may have used any of our builds. Put on one zero, their energies agreed within 0.13 meV per atom in nine of ten, but about one magnetic run in fifty ended in another state."}, "notes": ["A learned potential took the relaxation's first steps, and DFT finished it. No distortion of lower symmetry was looked for, except any that an order of spins or orbitals brings, so the crystal may be unstable against one.", "The values with spin–orbit coupling rest on a further run, with no atom moved. All the others leave it out.", "The hull is built from a list of measured and predicted phases of these elements, in the same method. Most of those were relaxed by a learned potential and then loosely by DFT, which in a few left the potential's cell as it was.", "A label such as O1 counts that element's sites, in the structure's order.", "The formation energy is relative to double hcp La, trigonal Te, O₂ molecules and F₂ molecules.", "Our list of phases has no other structure of this formula, so none was compared.", "The gap in r²SCAN is typically 20 to 30% too narrow, by our tests."], "values": {"formation_energy_eV_per_atom": -2.275, "energy_above_hull_meV_per_atom": 114, "cohesive_energy_eV_per_atom": 4.91, "band_gap_eV": 3.77, "gap_is_direct": true, "least_direct_gap_eV": 3.77, "density_g_per_cm3": 4.46, "volume_Å3_per_atom": 18.6, "magnetic_order": "none", "formation_energy_with_spin_orbit_eV_per_atom": -2.266, "band_gap_with_spin_orbit_eV": 3.77, "least_direct_gap_with_spin_orbit_eV": 3.77, "dimensions_of_bonding": 3, "is_polar": false, "nearest_neighbours_Å": {"Te–O": 1.8, "La–F": 2.34}, "neighbours": {"La": "2 F at 2.34 and 2.35 Å and 6 O at 2.46 to 2.74 Å", "Te": "4 O (2 at 1.80 and 2 at 1.83 Å) [TeO₄ tetrahedron, angles 98 to 114°]", "O1": "1 Te at 1.80 Å and 1 La at 2.48 Å", "O2": "1 Te at 1.80 Å and 1 La at 2.46 Å", "O3": "1 Te at 1.83 Å and 2 La at 2.47 and 2.74 Å", "F": "2 La at 2.34 and 2.35 Å (113° apart)"}, "shortest_distances_of_other_pairs_Å": {"La–La": 3.91}, "lowest_mixture_of_other_formulas": [{"formula": "La2TeO6", "space_group": "P2_12_12_1", "share_of_atoms": 0.429, "formation_energy_eV_per_atom": -2.741, "structure_is_from": "the Materials Project"}, {"formula": "TeO3", "space_group": "R-3c", "share_of_atoms": 0.381, "formation_energy_eV_per_atom": -0.932, "structure_is_from": "the Materials Project"}, {"formula": "LaF3", "space_group": "P-3c1", "share_of_atoms": 0.191, "formation_energy_eV_per_atom": -4.508, "structure_is_from": "the Materials Project"}], "energy_above_that_mixture_meV_per_atom": 114}, "structure": {"cell": {"a": 9.776, "b": 7.667, "c": 7.226, "beta": 105.98}, "sites": [["La", "4i", 0.2051, 0, 0.1199], ["Te", "4i", 0.3488, 0, 0.7151], ["O", "4i", 0.2364, 0, 0.4717], ["O", "4i", 0.4635, 0, 0.2659], ["O", "8j", 0.1945, 0.3205, 0.1439], ["F", "4i", 0.0234, 0, 0.8318]], "relaxed_in": "r²SCAN", "before_relaxation": {"source": "a calculated one from the Alexandria database", "space_group": "C2/m", "cell": {"a": 9.884, "b": 7.719, "c": 7.319, "beta": 106.61}, "sites": [["La", "4i", 0.2047, 0, 0.1197], ["Te", "4i", 0.3488, 0, 0.7173], ["O", "4i", 0.2398, 0, 0.4695], ["O", "4i", 0.462, 0, 0.2584], ["O", "8j", 0.1973, 0.3193, 0.1445], ["F", "4i", 0.0216, 0, 0.8336]]}}, "notes_on_the_results": {"notes": ["Through its 6 O and 2 F, La shares edges with 3 La and 1 Te, and corners with 4 Te. Through its 4 O, Te shares an edge with 1 La, and corners with 4 La.", "No moments survive from a start with parallel spins.", "The band gap is direct, at Γ."]}, "run_times": {"relaxation_and_ground_state": ["The learned potential PET-MAD, first guess at the structure, which DFT may not use (14 atoms): 20 s on 4 vCPUs (AMD EPYC).", "r²SCAN single point, 3 runs (14 atoms): from 8 s (30 k-points) to 21 s (144 k-points) on 4 vCPUs (AMD EPYC), summing to 47 s.", "r²SCAN relaxation (14 atoms, 45 k-points, 5 steps): 8 s on 16 vCPUs (AMD EPYC).", "r²SCAN single point with band energies (14 atoms, 45 k-points, bands at 106 k-points): 9 s on 16 vCPUs (AMD EPYC).", "r²SCAN single point with band energies (14 atoms, 45 k-points, bands at 5 k-points): 12 s on 4 vCPUs (AMD EPYC).", "r²SCAN+SOC single point with band energies (14 atoms, 30 k-points, bands at 11 k-points): 12 s on 16 vCPUs (AMD EPYC).", "Together these used 13 vCPU-minutes."]}}